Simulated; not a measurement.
{"formula": "LaInO3", "space_group": "Pnma", "property": "quasiparticle band gap", "method": {"name": "G₀W₀ from r²SCAN, without phonons or spin–orbit coupling, but for the values that name the coupling", "program": "dft", "known_error": "In our tests on 25 oxides such as SnO₂, CaO and LaAlO₃, G₀W₀ from r²SCAN missed 12 measured band gaps by 0.4 eV on average, either way, and lay 0.3 above 13 edges of absorption."}, "notes": ["r²SCAN puts the empty f levels of La among the d levels and mixes the two, which GW on fixed orbitals can't undo. Where those states form the conduction bottom, the gap can come out too wide. In our tests on eleven such crystals, a start from HSE06 gave from 0.7 eV less to 0.5 more than one from r²SCAN, and 0.2 less in the median, where in other wide gaps it gives 0.2 to 0.5 more.", "For the gap with spin–orbit coupling, each band edge is moved as the coupling moves it in r²SCAN.", "Excitons absorb light below this gap: by some tens of meV in a covalent semiconductor, by up to several tenths of an eV in an oxide, and by 1 to 4 eV where molecular ions or separate groups, such as NO₂⁻ or VO₄³⁻, hold them.", "The DFT code gives the quasiparticle levels, and our own scripts extrapolate them in plane waves and k-points and interpolate them onto a denser mesh of k-points.", "Coordinates of k are in the reciprocal axes of the conventional cell."], "caution": "Some of these results are doubtful; see the notes after them.", "values": {"band_gap_eV": 4.7, "gap_type": "direct, or nearly so", "valence_top_at": "Γ", "conduction_bottom_at": "Γ", "least_direct_gap_eV": 4.7, "numerical_error_eV": 0.07, "quasiparticle_weight_at_valence_top": 0.78, "quasiparticle_weight_at_conduction_bottom": 0.83, "gap_between_the_same_states_in_r²SCAN_eV": 3.5, "gap_between_the_same_states_with_bare_exchange_eV": 11.9, "band_gap_with_spin_orbit_eV": 4.7, "least_direct_gap_with_spin_orbit_eV": 4.7}, "structure": {"cell": {"a": 5.95, "b": 8.251, "c": 5.735}, "sites": [["La", "4c", 0.0533, 0.25, 0.4845], ["In", "4a", 0, 0, 0], ["O", "4c", 0.4552, 0.25, 0.6129], ["O", "8d", 0.1983, 0.5597, 0.696]], "relaxed_in": "r²SCAN", "starting_structure": "a measured one from the Crystallography Open Database"}, "ground_state": {"method": "r²SCAN", "program": "dft", "energy_above_hull_meV_per_atom": 0, "band_gap_eV": 3.5, "magnetic_order": "none"}, "notes_on_the_results": {"notes": ["Other k-points, in another valley or along a flat band, lie so near an edge in energy that whether the gap is direct is too close to tell. Taken at face value, the valence band is 0.04 eV lower at a point near k = (0, 0.33, 0) than at Γ.", "On 27 k-points, with the screening and the empty bands cut off at 100 eV, G₀W₀'s gap is an unconverged 4.40 eV. Extrapolating the mesh, from 8 and 27 points, changes that by −0.01 eV. Extrapolating the basis, by runs with harder PAW files and cutoffs of up to 260 eV on a coarser mesh, and by a remainder that is fitted to higher cutoffs in small cells, changes it by +0.31 eV. The numerical error is about ±0.07 eV, mostly from the basis.", "Spin–orbit coupling changes r²SCAN's gap by under 0.02 eV.", "The remaining notes are on the crystal's structure and ground state.", "Only estimates put some other structures of this formula higher, so one may still be lower. They rest partly on a stored DFT result in the DFT code's r²SCAN, and partly on structures that a learned potential relaxed, and DFT didn't."]}, "run_times": {"this_property": ["G₀W₀@r²SCAN quasiparticle energies with their ground state, 4 runs (20 atoms): from 19 s (2 k-points, 723 bands, 100 eV screening cutoff) to 50 s (2 k-points, 1,455 bands, 165 eV screening cutoff) on 4 vCPUs (AMD EPYC), summing to 2.5 min.", "G₀W₀@r²SCAN quasiparticle energies with their ground state, 2 runs (20 atoms): 30 s (3×3×3 k-mesh, 723 bands, 100 eV screening cutoff) and 66 s (2 k-points, 2,780 bands, 260 eV screening cutoff) on 16 vCPUs (AMD EPYC).", "r²SCAN single point with band energies (20 atoms, 36 k-points, bands at 8 k-points): 12 s on 4 vCPUs (AMD EPYC).", "r²SCAN+SOC single point with band energies (20 atoms, 36 k-points, with a search for the band edges over many further k-points): 24 s on 16 vCPUs (AMD EPYC).", "Together these used 43 vCPU-minutes."]}}